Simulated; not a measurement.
{"formula": "ZrS2", "space_group": "R-3m", "property": "dielectric response", "method": {"name": "r²SCAN perturbation theory for the field, and r²SCAN+rVV10 finite displacements for the vibrations, at 0 K", "program": "dft"}, "notes": ["In our tests on crystals that have gaps under 1.5 eV and no Pb or Bi, the electronic permittivity was up to 40% off.", "The indices and the reflectance, at normal incidence, hold well below the gap and above the vibrations, and the polarisability is by Clausius and Mossotti's relation. A single permittivity is a mean over directions, and the single index and the reflectance follow from the mean electronic permittivity. The principal indices are listed lowest first, and the birefringence is their spread.", "Tensors have x along a and y in the plane of a and b, and a Born tensor is that of the atom at its site's listed position, with a row for each direction of the field.", "The listed frequencies are harmonic, at Γ and transverse, with each degenerate set given once. Stability away from Γ wasn't calculated."], "caution": "The crystal's structure or ground state is in some doubt; see the notes after the results.", "structure": {"cell": {"a": 3.679, "c": 17.975}, "sites": [["Zr", "3a", 0, 0, 0], ["S", "6c", 0, 0, 0.2532]], "relaxed_in": "r²SCAN+rVV10", "starting_structure": "a calculated one from the Alexandria database"}, "values": {"static_permittivity": 30.2, "electronic_permittivity": 7.78, "ionic_permittivity": 22.4, "refractive_index": 2.79, "principal_refractive_indices": [2.158, 3.057, 3.057], "birefringence": 0.899, "reflectance_below_the_gap": 0.223, "electronic_polarisability_Å3_per_formula_unit": 11.6, "static_permittivity_tensor": [[42.6, 0, 0], [0, 42.6, 0], [0, 0, 5.34]], "electronic_permittivity_tensor": [[9.35, 0, 0], [0, 9.35, 0], [0, 0, 4.66]], "born_charges_e": [{"site": "Zr", "mean": 5.19, "tensor": [[6.8, 0, 0], [0, 6.8, 0], [0, 0, 1.98]]}, {"site": "S", "mean": -2.6, "tensor": [[-3.4, 0, 0], [0, -3.4, 0], [0, 0, -0.99]]}], "infrared_active_frequencies_cm-1": [161, 325], "permittivity_that_each_adds": [22.2, 0.23], "other_optical_frequencies_cm-1": [254, 322], "highest_polar_longitudinal_frequency_cm-1": 349}, "measured": ["Measured on ZrS2 (P-3m1): electronic permittivity 9.23 (in the basal plane, infrared reflectivity).", "Measured on ZrS2 (CdI2 type, P-3m1): electronic permittivity 9.23 (in the basal plane, 298 K, infrared reflectance).", "Measured on ZrS2 (P-3m1): highest zone-centre phonon 335 cm⁻¹ (Raman at room temperature).", "Measured on ZrS2 (P-3m1): refractive index 1.74 (along c).", "Measured on ZrS2 (P-3m1): refractive index 3.14 (in the basal plane).", "Measured on ZrS2 (P-3m1): refractive index 1.74 (at 589 nm, least principal value).", "Measured on ZrS2 (P-3m1): static permittivity 34.5 (in the basal plane, infrared reflectivity).", "Measured on ZrS2 (CdI2 type, P-3m1): static permittivity 34.5 (in the basal plane, 298 K, from oscillator fit to reflectance, infrared reflectance)."], "ground_state": {"method": "r²SCAN+rVV10", "program": "dft", "energy_above_hull_meV_per_atom": 8, "magnetic_order": "none"}, "notes_on_the_results": {"notes": ["Of the 22.4 that the ions add to the mean permittivity, 22.2 comes from the vibration at 161 cm⁻¹ (kinetic energy 59% S and 41% Zr). The polar vibrations' mean frequency, weighted by what each adds and taken over inverse squares, is 161 cm⁻¹.", "The lowest optical vibration's kinetic energy is 59% S and 41% Zr, and the highest one's 59% S and 41% Zr.", "The structure's symmetry forbids piezoelectricity.", "The remaining notes are on the crystal's structure and ground state.", "The crystal lies 8 meV per atom above another structure of this formula, in space group P-3m1.", "At its size, the gap in r²SCAN+rVV10 is typically 20 to 40% too narrow, by our tests, and can be under half the real one."], "on_the_method": {"known_error": "In our tests against measurements, in r²SCAN, electronic permittivities over 5, in transition metals' compounds, were typically 16% too high (12 crystals), and static ones from 20 to 40 were 16% off (20, mostly measured at room temperature)."}}, "run_times": {"this_property": ["r²SCAN+rVV10 finite-difference Γ-point phonons with their ground state (3 atoms, 242 k-points): 27 s on 4 vCPUs (Intel Xeon).", "r²SCAN DFPT permittivity and Born charges with their ground state (3 atoms, 242 k-points, further k-points of its own for the field's response): 14 s on 4 vCPUs (AMD EPYC).", "Together these used 2.7 vCPU-minutes."]}}